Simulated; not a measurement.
{"formula": "ZnMoO4", "space_group": "P-1", "property": "band gap under pressure", "method": {"name": "r²SCAN, from cells of slightly less and more volume with the shape and atoms relaxed, at 0 K", "program": "dft", "known_error": "In our tests of r²SCAN on nine mostly stiff crystals without moments, the gap's dE/d ln V was on average 1.0 eV from the measured one and its dE/dP 7 meV per GPa, though a soft crystal's error per GPa can be many times that."}, "notes": ["The remaining notes are on the crystal's structure and ground state.", "In a wide-gap oxide of Ti, V, Nb, Ta, Mo or W, the gap in r²SCAN is typically 0 to 15% below the measured edge of absorption, by our tests."], "caution": "Some of these results are doubtful; see the notes after them.", "values": {"gap_slope_with_pressure_meV_per_GPa": -8.5, "gap_slope_with_log_volume_eV": 0.59, "least_direct_gap_slope_with_log_volume_eV": 0.45, "hydrostatic_bulk_modulus_GPa": 69.8}, "structure": {"cell": {"a": 6.955, "b": 8.34, "c": 9.695, "alpha": 96.58, "beta": 107.02, "gamma": 101.71}, "sites": [["Zn", "2i", 0.0322, 0.1144, 0.2877], ["Zn", "2i", 0.2537, 0.6952, 0.9099], ["Zn", "2i", 0.4662, 0.3056, 0.512], ["Mo", "2i", 0.0226, 0.2964, 0.625], ["Mo", "2i", 0.3003, 0.3969, 0.1602], ["Mo", "2i", 0.4943, 0.0108, 0.2433], ["O", "2i", 0.0221, 0.123, 0.7141], ["O", "2i", 0.0487, 0.2681, 0.1432], ["O", "2i", 0.1425, 0.2723, 0.4837], ["O", "2i", 0.1523, 0.4805, 0.7531], ["O", "2i", 0.2347, 0.7005, 0.4612], ["O", "2i", 0.2546, 0.5619, 0.0725], ["O", "2i", 0.2643, 0.867, 0.7625], ["O", "2i", 0.3396, 0.9048, 0.0699], ["O", "2i", 0.3507, 0.1372, 0.3181], ["O", "2i", 0.441, 0.289, 0.0768], ["O", "2i", 0.4467, 0.4775, 0.3501], ["O", "2i", 0.4501, 0.135, 0.6465]], "relaxed_in": "r²SCAN", "starting_structure": "a measured one from the Crystallography Open Database"}, "ground_state": {"method": "r²SCAN", "program": "dft", "energy_above_hull_meV_per_atom": 0, "band_gap_eV": 3.9, "magnetic_order": "none"}, "notes_on_the_results": {"notes": ["With 2% less and more volume (steps of 0.02 in ln V), and the shape and atoms relaxed, the pressure changes by +1.43 and −1.36 GPa, which is a bulk modulus of 69.8 GPa. Each 1% of volume changes a by 0.28%, b by 0.23% and c by 0.52%, and the angles too.", "The r²SCAN gap changes by −8 meV when squeezed and by +16 meV when stretched, so dE/d ln V is 0.59 eV and dE/dP is −8.5 meV per GPa. The two sides differ, so that slope is rough.", "The least direct gap changes by −6 meV when squeezed and by +12 meV when stretched, so its dE/d ln V is 0.45 eV and its dE/dP is −6.4 meV per GPa. The two sides differ, so that slope is rough.", "A slope of under 1 eV in the volume is within the method's error, so even its sign is unsure."]}, "run_times": {"this_property": ["r²SCAN relaxation in a fixed cell, 11 runs (36 atoms, 90 k-points): from 65 s (3 steps) to 5.6 min (6 steps) on 16 vCPUs, summing to 37 min.", "r²SCAN single point with band energies, 3 runs (36 atoms, 24 k-points, bands at 83 k-points): 29 to 53 s each on 16 vCPUs, summing to 2.2 min.", "Together these used 10 vCPU-hours."]}}